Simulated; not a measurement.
{"formula": "Sr3Pd2Al9", "space_group": "Immm", "property": "relaxed structure and formation energy", "method": {"name": "r²SCAN", "program": "dft", "known_error": "On alloys and other crystals with few anions or none in our tests, it missed measured formation enthalpies by 0.05 eV per atom and volumes by 1.5% on average. Its competing phases and elements may have used any of our builds. Put on one zero, their energies agreed within 0.13 meV per atom in nine of ten, but about one magnetic run in fifty ended in another state."}, "notes": ["A learned potential took the relaxation's first steps, and DFT finished it. No distortion of lower symmetry was looked for, except any that an order of spins or orbitals brings, so the crystal may be unstable against one.", "The hull is built from a list of measured and predicted phases of these elements, in the same method. Most of those were relaxed by a learned potential and then loosely by DFT, which in a few left the potential's cell as it was.", "In our tests the cohesive energies of 22 transition metals missed by 0.4 eV per atom on average, and a compound carries its elements' errors in proportion.", "The states at the Fermi level are averaged over about 0.1 eV.", "A label such as Sr1 counts that element's sites, in the structure's order.", "The formation energy is relative to fcc Sr (ferromagnetic in r²SCAN, unlike the real metal; the moments lower that metal by about 8 meV per Sr atom), fcc Pd (ferromagnetic in r²SCAN, unlike the real metal; the moments lower that metal by about 10 meV per Pd atom) and fcc Al.", "Our list of phases has no other structure of this formula, so none was compared."], "values": {"formation_energy_eV_per_atom": -0.436, "energy_above_hull_meV_per_atom": 67, "cohesive_energy_eV_per_atom": 3.72, "band_gap_eV": 0.0, "states_at_fermi_level_per_eV_per_atom": 0.38, "unenhanced_sommerfeld_coefficient_mJ_per_K2_per_mol_of_atoms": 0.89, "density_g_per_cm3": 4.04, "volume_Å3_per_atom": 21.1, "magnetic_order": "none", "dimensions_of_bonding": 3, "is_polar": false, "nearest_neighbours_Å": {"Pd–Al": 2.57, "Al–Al": 2.7, "Sr–Al": 3.24}, "neighbours": {"Sr1": "12 Al (4 at 3.29 and 8 at 3.48 Å), 4 Pd at 3.66 Å and 2 Sr at 3.96 Å", "Sr2": "14 Al at 3.24 to 3.82 Å, 2 Pd at 3.34 Å and 1 Sr at 3.96 Å", "Pd": "8 Al (2 at 2.57, 4 at 2.69 and 2 at 3.17 Å) and 4 Sr (2 at 3.34 and 2 at 3.66 Å)", "Al1": "4 Al at 2.70 Å, 4 Pd at 3.17 Å and 4 Sr at 3.32 Å", "Al2": "2 Pd at 2.69 Å, 5 Al (3 at 2.70, 1 at 2.82 and 1 at 3.02 Å) and 3 Sr (1 at 3.29 and 2 at 3.30 Å)", "Al3": "1 Pd at 2.57 Å, 4 Al (2 at 2.70, 1 at 2.82 and 1 at 3.09 Å) and 5 Sr (2 at 3.24, 2 at 3.48 and 1 at 3.63 Å)"}, "lowest_mixture_of_other_formulas": [{"formula": "SrPd2Al5", "space_group": "Immm", "share_of_atoms": 0.571, "formation_energy_eV_per_atom": -0.655, "structure_is_from": "OQMD"}, {"formula": "SrAl2", "space_group": "Imma", "share_of_atoms": 0.429, "formation_energy_eV_per_atom": -0.3, "structure_is_from": "the Materials Project"}], "energy_above_that_mixture_meV_per_atom": 67}, "structure": {"cell": {"a": 4.453, "b": 10.328, "c": 12.844}, "sites": [["Sr", "2a", 0, 0, 0], ["Sr", "4i", 0, 0, 0.3085], ["Pd", "4h", 0, 0.2185, 0.5], ["Al", "2d", 0.5, 0, 0.5], ["Al", "8l", 0, 0.283, 0.1174], ["Al", "8l", 0, 0.3507, 0.3303]], "relaxed_in": "r²SCAN", "before_relaxation": {"source": "a calculated one from the Alexandria database", "space_group": "Immm", "cell": {"a": 4.473, "b": 10.341, "c": 12.895}, "sites": [["Sr", "2a", 0, 0, 0], ["Sr", "4i", 0, 0, 0.3095], ["Pd", "4h", 0, 0.2208, 0.5], ["Al", "2d", 0.5, 0, 0.5], ["Al", "8l", 0, 0.2826, 0.119], ["Al", "8l", 0, 0.354, 0.3308]]}}, "notes_on_the_results": {"notes": ["No moments survive from a start with parallel spins."]}, "run_times": {"relaxation_and_ground_state": ["The learned potential PET-MAD, first guess at the structure, which DFT may not use (14 atoms): 15 s on 4 vCPUs (AMD EPYC).", "r²SCAN single point, 2 runs (14 atoms): 12 s (135 k-points, light settings) and 16 s (45 k-points, spin-polarised) on 4 vCPUs (AMD EPYC).", "r²SCAN single point, 2 runs (14 atoms): 8 s (288 k-points) and 10 s (135 k-points, spin-polarised, light settings) on 16 vCPUs (AMD EPYC).", "r²SCAN relaxation (14 atoms, 135 k-points, 5 steps): 11 s on 16 vCPUs (AMD EPYC).", "r²SCAN single point with band energies (14 atoms, 160 k-points, bands at 148 k-points): 12 s on 16 vCPUs (AMD EPYC).", "Together these used 14 vCPU-minutes."]}}